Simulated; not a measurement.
{"formula": "LaNb2Ga4", "space_group": "I4/mmm", "property": "orbital make-up of the electronic states", "method": {"name": "r²SCAN, with Löwdin's projections of the states", "program": "our DFT code", "known_error": "In our tests on 61 crystals, our DFT code and VASP agreed within 0.05 eV on a centre and 1 point on a share nine times in ten, but another choice of orbitals often changes a share by 10 to 60% of itself, and typically moves a centre by 0.1 eV, or by 0.3 for an early metal's d and 0.7 for a metal's p."}, "notes": ["Our DFT code projects the states on free atoms' orbitals, made orthogonal by Löwdin's method, and our own script averages over energy, so counts and shares are approximate.", "A shell's centre is the mean energy of the middle 80% of its filled states, over all its element's atoms, and its marks are the means around their 10% and 90% points. Its count includes its share of the bonds, so a formally empty shell has one too.", "Energies are from the Fermi level, and states are counted down to −12 eV, or −17 for La 5d, Nb 4d, Ga 4s and Ga 4p. A shell may have gaps between its marks, so its centre is a mean and needn't be a level. Weight in a distant band can pull a mark far out, and the centre too.", "Densities of states are of both spins, and are converged to about 5%, except beside narrow peaks and in dips. Those at the Fermi level are averaged over about 0.1 eV, so beside a steep edge they take in its tail.", "The rest of the states lies in shells that aren't named, such as most elements' outer s, or in no orbital, as between the atoms. Most metals' empty p shells aren't projected on, so their neighbours' counts and shares take in part of that weight.", "The d shell of La is wide enough to take in part of the neighbours' states, so its weight in the filled states and at the Fermi level can be too high.", "The f shell of La is empty in the free atom, so its count is mixed in from other states, and its weight in the filled states and at the Fermi level depends much on the projection."], "structure": {"cell": {"a": 6.877, "c": 5.603}, "sites": [["La", "2a", 0, 0, 0], ["Nb", "4d", 0, 0.5, 0.25], ["Ga", "8h", 0.3078, 0.3078, 0]], "relaxed_in": "r²SCAN", "starting_structure": "a calculated one from the Alexandria database"}, "values": {"filled_shells": {"La 5d": {"electrons_per_atom": 2.3, "centre_eV": -2.29, "lower_mark_eV": -6.9, "upper_mark_eV": -0.3}, "La 4f": {"electrons_per_atom": 0.1, "centre_eV": -1.62, "lower_mark_eV": -4.8, "upper_mark_eV": -0.2}, "Nb 4d": {"electrons_per_atom": 4.3, "centre_eV": -1.66, "lower_mark_eV": -4.9, "upper_mark_eV": -0.2}, "Ga 4s": {"electrons_per_atom": 1.0, "centre_eV": -6.59, "lower_mark_eV": -8.9, "upper_mark_eV": -2.9}, "Ga 4p": {"electrons_per_atom": 2.1, "centre_eV": -2.87, "lower_mark_eV": -8.1, "upper_mark_eV": -0.6}}, "states_at_the_fermi_level_per_eV_per_atom": 0.58, "mean_states_per_eV_per_atom_in_ranges_from_the_fermi_level": {"−1.5 to 0 eV": 0.82, "−0.3 to 0 eV": 0.97, "0 to 0.3 eV": 0.35, "0 to 1.5 eV": 0.38}, "shares_at_the_fermi_level_percent": {"Nb 4d": 62, "Ga 4p": 18, "La 5d": 13, "Ga 4s": 2, "La 4f": 2, "the rest": 4}, "states_at_the_fermi_level_per_eV_per_atom_of_its_element": {"La 5d": 0.54, "La 4f": 0.068, "Nb 4d": 1.25, "Ga 4s": 0.02, "Ga 4p": 0.18}}, "ground_state": {"method": "r²SCAN", "program": "our DFT code", "energy_above_hull_meV_per_atom": 115, "magnetic_order": "none"}, "notes_on_the_results": {"notes": ["Within 1.5 eV of the Fermi level the density of states, per eV and atom and averaged over about 0.1 eV, is highest (1.09) at −0.20 eV. It stays above half of that from −1.48 to +0.03 eV. Within 1.5 eV of the Fermi level it is lowest (0.29) at +0.25 eV."]}, "run_times": {"this_property": ["Our DFT code, r²SCAN single point with density of states (7 atoms, 8×8×8 k-mesh, 15×15×15 k-mesh for the density of states): 15 s on 16 vCPUs (AMD EPYC)."]}}